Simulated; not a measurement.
{"material": "amorphous Ca₀.₉Sc₀.₁O₁.₀₅ on 4H-SiC", "family": "amorphous insulators on GaN and silicon carbide", "design": {"channel": "4H-SiC", "host": "Ca", "guest": "Sc", "share": 0.1, "nitrogen": 0}, "what": "one periodic stack of amorphous Ca₀.₉Sc₀.₁O₁.₀₅ and 4H-SiC(0001), with two interfaces", "formula": "Ca50Sc6C120H24O71Si120", "method": "Quenched from the melt with the learned potential PET-MAD, and partly relaxed in r²SCAN with the channel's inner planes held. The barriers use this stack's line-up, HSE06 edges for the channel, and dielectric-dependent PBE0 edges for the vibrating glass. The channel is two mirrored halves, whose backs are capped with hydrogen and face each other across a gap.", "check_against_measurements": {"summary": "Barriers for holes were compared with 18 photoemission values from three groups, mostly of simple oxides on GaN. A change of insulator within one group's values was 0.63 eV off, against 1.03 eV for predicting no change, but among the metal oxides alone it was hardly better than predicting no change. Barriers for electrons failed the same check (1.6 eV off, no better than no change), and oxynitrides, the interface's own dipole and the other properties are unchecked.", "properties": {"barrier for holes": {"bar": "missed, with an error in a change of 0.63 eV, where 0.5 was allowed and predicting no change gives 1.03", "least_change_taken_as_resolved": "0.65 eV"}}, "failed": {"barrier for electrons": "an error in a change of 1.63 eV, against a bar of 0.50 and 1.60 for predicting no change"}}, "known_limit": "Against 12 measured cases on GaN and SiC, ten of this method's conduction edges were within about 0.8 eV, as often high as low. MgO's was about 3 eV too low, and that of an oxide of Al and Ti 1.5 eV too high. So a change in the barrier for electrons between insulators was no better than predicting none.", "caveats": ["By our own rule, a cell is partly crystallised if its cations' strongest Bragg peak is over half a perfect crystal's. Glassy ones have 0.15 to 0.4 of it, and some lie between.", "The hybrid's gaps of these glasses can miss those of real films by about 2 eV either way. Silica's is 9.9 eV against a measured 8.9 (Afanas'ev and Stesmans, 2000), and MgO's barriers on GaN are 2.3 eV for holes and 0.1 for electrons, against a measured 1.2 and 2.8 (Supardan and colleagues, 2019)."], "quench_ps": 13.8, "partly_crystallised": false, "strongest_bragg_peak_of_the_cations": 0.325, "barriers_ev": {"electrons": null, "holes": null}, "r2scan_gap_at_one_k_point_ev": 0.066, "largest_force_left_ev_angstrom": 0.047, "structure_from_learned_potential": {"lattice_angstrom": [[9.228, 5.328, 0.0], [-9.228, 5.328, 0.0], [0.0, 0.0, 57.329]], "sites_fractional": [["Si", 0.0118, 0.5061, 0.4788], ["Si", 0.1625, 0.8429, 0.4793], ["Si", 0.9995, 0.0049, 0.4799], ["Si", 0.1667, 0.3331, 0.4709], ["Si", 0.336, 0.6725, 0.4784], ["Si", 0.3432, 0.1764, 0.4791], ["Si", 0.4997, 0.5063, 0.4792], ["Si", 0.6778, 0.8389, 0.4794], ["Si", 0.4945, 0.9934, 0.4791], ["Si", 0.6671, 0.3322, 0.4792], ["Si", 0.8309, 0.6581, 0.4791], ["Si", 0.8276, 0.1685, 0.4795], ["C", 0.1706, 0.676, 0.4674], ["C", 0.3332, 0.0044, 0.4675], ["C", 0.17, 0.167, 0.4673], ["C", 0.3324, 0.5027, 0.4667], ["C", 0.5053, 0.8333, 0.4674], ["C", 0.505, 0.3415, 0.4674], ["C", 0.6681, 0.6675, 0.4676], ["C", 0.8371, 0.0074, 0.4674], ["C", 0.6618, 0.1642, 0.4674], ["C", 0.8382, 0.4964, 0.4675], ["C", 0.994, 0.8346, 0.4678], ["C", 0.9992, 0.3335, 0.4671], ["Si", 0.1672, 0.6693, 0.4346], ["Si", 0.3336, 0.0008, 0.4347], ["Si", 0.167, 0.1652, 0.4338], ["Si", 0.3342, 0.5014, 0.4335], ["Si", 0.5013, 0.8338, 0.4346], ["Si", 0.5017, 0.335, 0.4346], ["Si", 0.6672, 0.6668, 0.4347], ["Si", 0.8334, 0.0007, 0.4347], ["Si", 0.6652, 0.1656, 0.4347], ["Si", 0.8341, 0.4995, 0.4346], ["Si", 0.9982, 0.8332, 0.4348], ["Si", 0.9985, 0.3331, 0.4337], ["C", 0.1667, 0.5, 0.4232], ["C", 0.3333, 0.8333, 0.4232], ["C", 0.1667, 1.0, 0.4232], ["C", 0.3333, 0.3333, 0.4232], ["C", 0.5, 0.6667, 0.4232], ["C", 0.5, 0.1667, 0.4232], ["C", 0.6667, 0.5, 0.4232], ["C", 0.8333, 0.8333, 0.4232], ["C", 0.6667, 1.0, 0.4232], ["C", 0.8333, 0.3333, 0.4232], ["C", 0.0, 0.6667, 0.4232], ["C", 0.0, 0.1667, 0.4232], ["Si", 0.1667, 0.5, 0.3902], ["Si", 0.3333, 0.8333, 0.3902], ["Si", 0.1667, 1.0, 0.3902], ["Si", 0.3333, 0.3333, 0.3902], ["Si", 0.5, 0.6667, 0.3902], ["Si", 0.5, 0.1667, 0.3902], ["Si", 0.6667, 0.5, 0.3902], ["Si", 0.8333, 0.8333, 0.3902], ["Si", 0.6667, 1.0, 0.3902], ["Si", 0.8333, 0.3333, 0.3902], ["Si", 0.0, 0.6667, 0.3902], ["Si", 0.0, 0.1667, 0.3902], ["C", 0.1667, 0.6667, 0.3792], ["C", 0.3333, 0.0, 0.3792], ["C", 0.1667, 0.1667, 0.3792], ["C", 0.3333, 0.5, 0.3792], ["C", 0.5, 0.8333, 0.3792], ["C", 0.5, 0.3333, 0.3792], ["C", 0.6667, 0.6667, 0.3792], ["C", 0.8333, 0.0, 0.3792], ["C", 0.6667, 0.1667, 0.3792], ["C", 0.8333, 0.5, 0.3792], ["C", 0.0, 0.8333, 0.3792], ["C", 0.0, 0.3333, 0.3792], ["Si", 0.1667, 0.6667, 0.3463], ["Si", 0.3333, 0.0, 0.3463], ["Si", 0.1667, 0.1667, 0.3463], ["Si", 0.3333, 0.5, 0.3463], ["Si", 0.5, 0.8333, 0.3463], ["Si", 0.5, 0.3333, 0.3463], ["Si", 0.6667, 0.6667, 0.3463], ["Si", 0.8333, 0.0, 0.3463], ["Si", 0.6667, 0.1667, 0.3463], ["Si", 0.8333, 0.5, 0.3463], ["Si", 0.0, 0.8333, 0.3463], ["Si", 0.0, 0.3333, 0.3463], ["C", 1.0, 0.5, 0.3354], ["C", 0.1667, 0.8333, 0.3354], ["C", 0.0, 0.0, 0.3354], ["C", 0.1667, 0.3333, 0.3354], ["C", 0.3333, 0.6667, 0.3354], ["C", 0.3333, 0.1667, 0.3354], ["C", 0.5, 0.5, 0.3354], ["C", 0.6667, 0.8333, 0.3354], ["C", 0.5, 1.0, 0.3354], ["C", 0.6667, 0.3333, 0.3354], ["C", 0.8333, 0.6667, 0.3354], ["C", 0.8333, 0.1667, 0.3354], ["Si", 1.0, 0.5, 0.3023], ["Si", 0.1667, 0.8333, 0.3023], ["Si", 0.0, 0.0, 0.3023], ["Si", 0.1667, 0.3333, 0.3023], ["Si", 0.3333, 0.6667, 0.3023], ["Si", 0.3333, 0.1667, 0.3023], ["Si", 0.5, 0.5, 0.3023], ["Si", 0.6667, 0.8333, 0.3023], ["Si", 0.5, 1.0, 0.3023], ["Si", 0.6667, 0.3333, 0.3023], ["Si", 0.8333, 0.6667, 0.3023], ["Si", 0.8333, 0.1667, 0.3023], ["C", 0.1667, 0.6667, 0.2913], ["C", 0.3333, 0.0, 0.2913], ["C", 0.1667, 0.1667, 0.2913], ["C", 0.3333, 0.5, 0.2913], ["C", 0.5, 0.8333, 0.2913], ["C", 0.5, 0.3333, 0.2913], ["C", 0.6667, 0.6667, 0.2913], ["C", 0.8333, 0.0, 0.2913], ["C", 0.6667, 0.1667, 0.2913], ["C", 0.8333, 0.5, 0.2913], ["C", 0.0, 0.8333, 0.2913], ["C", 0.0, 0.3333, 0.2913], ["H", 0.1667, 0.6667, 0.2727], ["H", 0.3333, 0.0, 0.2727], ["H", 0.1667, 0.1667, 0.2727], ["H", 0.3333, 0.5, 0.2727], ["H", 0.5, 0.8333, 0.2727], ["H", 0.5, 0.3333, 0.2727], ["H", 0.6667, 0.6667, 0.2727], ["H", 0.8333, 0.0, 0.2727], ["H", 0.6667, 0.1667, 0.2727], ["H", 0.8333, 0.5, 0.2727], ["H", 0.0, 0.8333, 0.2727], ["H", 0.0, 0.3333, 0.2727], ["Si", 0.9985, 0.5001, 0.9982], ["Si", 0.1681, 0.8366, 0.998], ["Si", 0.0038, 0.0045, 0.0002], ["Si", 0.1685, 0.3369, 0.9993], ["Si", 0.3377, 0.6694, 0.999], ["Si", 0.3349, 0.1692, 0.9997], ["Si", 0.5021, 0.5033, 0.9994], ["Si", 0.6681, 0.8352, 0.0011], ["Si", 0.4992, 0.0005, 1.0], ["Si", 0.665, 0.3345, 0.9996], ["Si", 0.8357, 0.6665, 0.0022], ["Si", 0.8307, 0.1691, 0.9979], ["C", 0.1679, 0.6681, 0.0094], ["C", 0.3325, 0.0009, 0.0108], ["C", 0.1678, 0.1698, 0.0108], ["C", 0.335, 0.5025, 0.0106], ["C", 0.5011, 0.8341, 0.0111], ["C", 0.5004, 0.3364, 0.0109], ["C", 0.6678, 0.6681, 0.0116], ["C", 0.8353, 0.0038, 0.0104], ["C", 0.6666, 0.1683, 0.0107], ["C", 0.834, 0.499, 0.0112], ["C", 0.0027, 0.837, 0.011], ["C", 0.9993, 0.3342, 0.01], ["Si", 0.1669, 0.6669, 0.043], ["Si", 0.3329, 1.0, 0.0435], ["Si", 0.1668, 0.1672, 0.0438], ["Si", 0.3334, 0.5004, 0.0436], ["Si", 0.4998, 0.8332, 0.0439], ["Si", 0.5, 0.3338, 0.0437], ["Si", 0.6663, 0.6665, 0.0442], ["Si", 0.8339, 0.0013, 0.0436], ["Si", 0.6669, 0.1672, 0.0435], ["Si", 0.8336, 0.4991, 0.0439], ["Si", 0.0013, 0.8346, 0.0439], ["Si", 0.9996, 0.3335, 0.0432], ["C", 0.1667, 0.5, 0.0548], ["C", 0.3333, 0.8333, 0.0548], ["C", 0.1667, 1.0, 0.0548], ["C", 0.3333, 0.3333, 0.0548], ["C", 0.5, 0.6667, 0.0548], ["C", 0.5, 0.1667, 0.0548], ["C", 0.6667, 0.5, 0.0548], ["C", 0.8333, 0.8333, 0.0548], ["C", 0.6667, 1.0, 0.0548], ["C", 0.8333, 0.3333, 0.0548], ["C", 0.0, 0.6667, 0.0548], ["C", 0.0, 0.1667, 0.0548], ["Si", 0.1667, 0.5, 0.0878], ["Si", 0.3333, 0.8333, 0.0878], ["Si", 0.1667, 1.0, 0.0878], ["Si", 0.3333, 0.3333, 0.0878], ["Si", 0.5, 0.6667, 0.0878], ["Si", 0.5, 0.1667, 0.0878], ["Si", 0.6667, 0.5, 0.0878], ["Si", 0.8333, 0.8333, 0.0878], ["Si", 0.6667, 1.0, 0.0878], ["Si", 0.8333, 0.3333, 0.0878], ["Si", 0.0, 0.6667, 0.0878], ["Si", 0.0, 0.1667, 0.0878], ["C", 0.1667, 0.6667, 0.0988], ["C", 0.3333, 0.0, 0.0988], ["C", 0.1667, 0.1667, 0.0988], ["C", 0.3333, 0.5, 0.0988], ["C", 0.5, 0.8333, 0.0988], ["C", 0.5, 0.3333, 0.0988], ["C", 0.6667, 0.6667, 0.0988], ["C", 0.8333, 0.0, 0.0988], ["C", 0.6667, 0.1667, 0.0988], ["C", 0.8333, 0.5, 0.0988], ["C", 0.0, 0.8333, 0.0988], ["C", 0.0, 0.3333, 0.0988], ["Si", 0.1667, 0.6667, 0.1318], ["Si", 0.3333, 0.0, 0.1318], ["Si", 0.1667, 0.1667, 0.1318], ["Si", 0.3333, 0.5, 0.1318], ["Si", 0.5, 0.8333, 0.1318], ["Si", 0.5, 0.3333, 0.1318], ["Si", 0.6667, 0.6667, 0.1318], ["Si", 0.8333, 0.0, 0.1318], ["Si", 0.6667, 0.1667, 0.1318], ["Si", 0.8333, 0.5, 0.1318], ["Si", 0.0, 0.8333, 0.1318], ["Si", 0.0, 0.3333, 0.1318], ["C", 1.0, 0.5, 0.1426], ["C", 0.1667, 0.8333, 0.1426], ["C", 0.0, 0.0, 0.1426], ["C", 0.1667, 0.3333, 0.1426], ["C", 0.3333, 0.6667, 0.1426], ["C", 0.3333, 0.1667, 0.1426], ["C", 0.5, 0.5, 0.1426], ["C", 0.6667, 0.8333, 0.1426], ["C", 0.5, 1.0, 0.1426], ["C", 0.6667, 0.3333, 0.1426], ["C", 0.8333, 0.6667, 0.1426], ["C", 0.8333, 0.1667, 0.1426], ["Si", 1.0, 0.5, 0.1757], ["Si", 0.1667, 0.8333, 0.1757], ["Si", 0.0, 0.0, 0.1757], ["Si", 0.1667, 0.3333, 0.1757], ["Si", 0.3333, 0.6667, 0.1757], ["Si", 0.3333, 0.1667, 0.1757], ["Si", 0.5, 0.5, 0.1757], ["Si", 0.6667, 0.8333, 0.1757], ["Si", 0.5, 1.0, 0.1757], ["Si", 0.6667, 0.3333, 0.1757], ["Si", 0.8333, 0.6667, 0.1757], ["Si", 0.8333, 0.1667, 0.1757], ["C", 0.1667, 0.6667, 0.1867], ["C", 0.3333, 0.0, 0.1867], ["C", 0.1667, 0.1667, 0.1867], ["C", 0.3333, 0.5, 0.1867], ["C", 0.5, 0.8333, 0.1867], ["C", 0.5, 0.3333, 0.1867], ["C", 0.6667, 0.6667, 0.1867], ["C", 0.8333, 0.0, 0.1867], ["C", 0.6667, 0.1667, 0.1867], ["C", 0.8333, 0.5, 0.1867], ["C", 0.0, 0.8333, 0.1867], ["C", 0.0, 0.3333, 0.1867], ["H", 0.1667, 0.6667, 0.2053], ["H", 0.3333, 0.0, 0.2053], ["H", 0.1667, 0.1667, 0.2053], ["H", 0.3333, 0.5, 0.2053], ["H", 0.5, 0.8333, 0.2053], ["H", 0.5, 0.3333, 0.2053], ["H", 0.6667, 0.6667, 0.2053], ["H", 0.8333, 0.0, 0.2053], ["H", 0.6667, 0.1667, 0.2053], ["H", 0.8333, 0.5, 0.2053], ["H", 0.0, 0.8333, 0.2053], ["H", 0.0, 0.3333, 0.2053], ["Ca", 0.8112, 0.5058, 0.9472], ["O", 0.6362, 0.5068, 0.8161], ["O", 0.998, 0.9896, 0.5589], ["O", 0.6283, 0.7265, 0.7215], ["O", 0.3531, 0.6735, 0.97], ["O", 0.9266, 0.1269, 0.6083], ["Ca", 0.1183, 0.8808, 0.577], ["Ca", 0.731, 0.6389, 0.7436], ["O", 0.1708, 0.3411, 0.9709], ["Ca", 0.8083, 0.4474, 0.7972], ["Ca", 0.5281, 0.3907, 0.531], ["O", 0.5584, 0.4354, 0.6], ["Ca", 0.4922, 0.1937, 0.8935], ["Ca", 0.7606, 0.2149, 0.585], ["O", 0.4621, 0.3826, 0.8729], ["O", 0.5428, 0.7326, 0.6081], ["O", 0.2117, 0.4538, 0.6028], ["Ca", 0.1393, 0.4604, 0.7666], ["Ca", 0.3284, 0.0003, 0.624], ["O", 0.824, 0.166, 0.9694], ["Ca", 0.1265, 0.3646, 0.8221], ["O", 0.3302, 0.6474, 0.5553], ["Ca", 0.1701, 0.5139, 0.9482], ["Ca", 0.0071, 0.1783, 0.9487], ["Ca", 0.4476, 0.8932, 0.579], ["Ca", 0.6162, 0.1554, 0.9471], ["O", 0.7278, 0.7043, 0.9309], ["Ca", 0.7804, 0.7615, 0.6928], ["O", 0.4001, 0.0656, 0.9265], ["Sc", 0.8343, 0.818, 0.9572], ["O", 0.0116, 0.0263, 0.5081], ["Ca", 0.0121, 0.6681, 0.6212], ["O", 0.1922, 0.9628, 0.7747], ["O", 0.3313, 0.1743, 0.9717], ["O", 0.0339, 0.4768, 0.7988], ["Ca", 0.8888, 0.0953, 0.5354], ["O", 0.0749, 0.24, 0.8562], ["Ca", 0.0817, 0.7834, 0.7464], ["O", 0.472, 0.9646, 0.5068], ["O", 0.5249, 0.1106, 0.5996], ["Sc", 0.3898, 0.6887, 0.9028], ["O", 0.2411, 0.6915, 0.7597], ["O", 0.6512, 0.321, 0.5594], ["O", 0.4949, 0.9913, 0.9722], ["O", 0.044, 0.5046, 0.5065], ["Sc", 0.4428, 0.4401, 0.7937], ["O", 0.8957, 0.6656, 0.7759], ["Ca", 0.0174, 0.9851, 0.6245], ["Ca", 0.5351, 0.7284, 0.5311], ["Ca", 0.6099, 0.5431, 0.9019], ["O", 0.0041, 0.116, 0.8049], ["Ca", 0.2059, 0.0655, 0.5327], ["O", 0.2289, 0.0951, 0.6015], ["Ca", 0.2072, 0.4529, 0.5272], ["O", 0.9935, 0.6613, 0.5554], ["Ca", 0.6697, 0.6323, 0.6257], ["O", 0.4794, 0.5178, 0.5071], ["O", 0.3639, 0.5234, 0.8161], ["O", 0.5759, 0.9408, 0.7727], ["O", 0.9905, 0.4978, 0.9696], ["O", 0.8056, 0.6781, 0.6594], ["O", 0.529, 0.1098, 0.861], ["O", 0.1696, 0.1926, 0.9223], ["O", 0.3366, 0.6642, 0.5065], ["Ca", 0.0096, 0.3576, 0.6247], ["O", 0.4112, 0.5294, 0.921], ["O", 0.9076, 0.4498, 0.6008], ["Ca", 0.495, 0.7678, 0.7458], ["O", 0.0034, 0.0034, 0.9705], ["O", 0.1485, 0.8597, 0.5072], ["O", 0.347, 0.3067, 0.5596], ["O", 0.2356, 0.7833, 0.6029], ["Ca", 0.4421, 0.046, 0.7872], ["Ca", 0.8674, 0.4606, 0.5293], ["Ca", 0.5052, 0.5654, 0.8469], ["O", 0.5178, 0.8249, 0.9265], ["Ca", 0.1469, 0.7353, 0.7943], ["O", 0.5667, 0.6308, 0.7747], ["O", 0.166, 0.8426, 0.9697], ["O", 0.8822, 0.7688, 0.6044], ["Ca", 0.3131, 0.6526, 0.6243], ["O", 0.6687, 0.671, 0.5572], ["Sc", 0.4588, 0.2417, 0.5835], ["Ca", 0.4912, 0.9058, 0.8469], ["O", 0.6744, 0.8284, 0.9721], ["O", 0.3555, 0.2013, 0.5069], ["Sc", 0.5255, 0.6813, 0.9478], ["Ca", 0.7677, 0.8798, 0.5826], ["Sc", 0.1817, 0.1336, 0.7873], ["O", 0.1282, 0.8886, 0.6466], ["Ca", 0.4207, 0.3378, 0.9441], ["O", 0.9243, 0.7247, 0.7172], ["Ca", 0.4386, 0.541, 0.5808], ["Ca", 0.7761, 0.5499, 0.5782], ["Ca", 0.5902, 0.1222, 0.533], ["O", 0.0232, 0.3262, 0.5537], ["O", 0.2502, 0.3347, 0.7746], ["O", 0.3328, 0.9786, 0.5548], ["Ca", 0.1227, 0.2213, 0.5811], ["O", 0.0983, 0.5728, 0.6477], ["O", 0.7104, 0.8504, 0.5073], ["O", 0.6624, 0.2141, 0.8046], ["Ca", 0.76, 0.7301, 0.799], ["O", 0.5079, 0.5172, 0.9709], ["O", 0.6603, 0.337, 0.9712], ["Ca", 0.341, 0.8496, 0.9445], ["O", 0.6607, 0.3242, 0.5076], ["O", 0.6769, 0.007, 0.5599], ["O", 0.8211, 0.6254, 0.5068], ["Ca", 0.8816, 0.7948, 0.5317], ["O", 0.3554, 0.8595, 0.8136], ["O", 0.691, 0.8803, 0.8218], ["O", 0.211, 0.6543, 0.9177], ["O", 0.4608, 0.7088, 0.8698], ["O", 0.6326, 0.3759, 0.9206], ["O", 0.8221, 0.1846, 0.5073], ["Ca", 0.1061, 0.5399, 0.5753], ["Ca", 0.2555, 0.7817, 0.5298], ["Ca", 0.4719, 0.7551, 0.7988], ["O", 0.3708, 0.2234, 0.8039], ["Ca", 0.227, 0.3033, 0.887], ["O", 0.84, 0.6666, 0.9737], ["Ca", 0.7613, 0.0786, 0.7948], ["Ca", 0.9218, 0.0368, 0.8405], ["Ca", 0.1989, 0.0248, 0.9442], ["Ca", 0.0251, 0.7061, 0.6709], ["Ca", 0.5337, 0.2593, 0.8338]]}, "structure_after_r2scan": {"lattice_angstrom": [[9.228, 5.328, 0.0], [-9.228, 5.328, 0.0], [0.0, 0.0, 57.329]], "sites_fractional": [["Si", 0.0108, 0.5043, 0.4786], ["Si", 0.1617, 0.8403, 0.479], ["Si", 0.9983, 0.0026, 0.4796], ["Si", 0.1656, 0.3311, 0.4706], ["Si", 0.3353, 0.6702, 0.4781], ["Si", 0.3406, 0.1736, 0.4787], ["Si", 0.499, 0.5032, 0.479], ["Si", 0.676, 0.8369, 0.4794], ["Si", 0.4927, 0.9917, 0.4789], ["Si", 0.6656, 0.3303, 0.4789], ["Si", 0.8305, 0.6574, 0.4787], ["Si", 0.8268, 0.1661, 0.4793], ["C", 0.1697, 0.6739, 0.4674], ["C", 0.3316, 0.0023, 0.4674], ["C", 0.1682, 0.165, 0.4672], ["C", 0.3318, 0.5005, 0.4666], ["C", 0.5042, 0.8317, 0.4674], ["C", 0.5033, 0.3387, 0.4673], ["C", 0.6668, 0.6658, 0.4676], ["C", 0.8355, 0.0048, 0.4675], ["C", 0.6607, 0.1621, 0.4675], ["C", 0.8369, 0.4948, 0.4675], ["C", 0.9933, 0.8327, 0.4677], ["C", 0.9979, 0.3316, 0.4671], ["Si", 0.1673, 0.6692, 0.4345], ["Si", 0.3336, 0.0007, 0.4346], ["Si", 0.1668, 0.1651, 0.4336], ["Si", 0.3341, 0.501, 0.4334], ["Si", 0.5013, 0.8337, 0.4346], ["Si", 0.5016, 0.3346, 0.4345], ["Si", 0.6671, 0.6666, 0.4347], ["Si", 0.8332, 0.0004, 0.4347], ["Si", 0.665, 0.1652, 0.4347], ["Si", 0.8342, 0.4993, 0.4346], ["Si", 0.9981, 0.833, 0.4347], ["Si", 0.9984, 0.3327, 0.4336], ["C", 0.1667, 0.5, 0.4232], ["C", 0.3333, 0.8333, 0.4232], ["C", 0.1667, 1.0, 0.4232], ["C", 0.3333, 0.3333, 0.4232], ["C", 0.5, 0.6667, 0.4232], ["C", 0.5, 0.1667, 0.4232], ["C", 0.6667, 0.5, 0.4232], ["C", 0.8333, 0.8333, 0.4232], ["C", 0.6667, 1.0, 0.4232], ["C", 0.8333, 0.3333, 0.4232], ["C", 0.0, 0.6667, 0.4232], ["C", 0.0, 0.1667, 0.4232], ["Si", 0.1667, 0.5, 0.3902], ["Si", 0.3333, 0.8333, 0.3902], ["Si", 0.1667, 1.0, 0.3902], ["Si", 0.3333, 0.3333, 0.3902], ["Si", 0.5, 0.6667, 0.3902], ["Si", 0.5, 0.1667, 0.3902], ["Si", 0.6667, 0.5, 0.3902], ["Si", 0.8333, 0.8333, 0.3902], ["Si", 0.6667, 1.0, 0.3902], ["Si", 0.8333, 0.3333, 0.3902], ["Si", 0.0, 0.6667, 0.3902], ["Si", 0.0, 0.1667, 0.3902], ["C", 0.1667, 0.6667, 0.3792], ["C", 0.3333, 0.0, 0.3792], ["C", 0.1667, 0.1667, 0.3792], ["C", 0.3333, 0.5, 0.3792], ["C", 0.5, 0.8333, 0.3792], ["C", 0.5, 0.3333, 0.3792], ["C", 0.6667, 0.6667, 0.3792], ["C", 0.8333, 0.0, 0.3792], ["C", 0.6667, 0.1667, 0.3792], ["C", 0.8333, 0.5, 0.3792], ["C", 0.0, 0.8333, 0.3792], ["C", 0.0, 0.3333, 0.3792], ["Si", 0.1667, 0.6667, 0.3463], ["Si", 0.3333, 0.0, 0.3463], ["Si", 0.1667, 0.1667, 0.3463], ["Si", 0.3333, 0.5, 0.3463], ["Si", 0.5, 0.8333, 0.3463], ["Si", 0.5, 0.3333, 0.3463], ["Si", 0.6667, 0.6667, 0.3463], ["Si", 0.8333, 0.0, 0.3463], ["Si", 0.6667, 0.1667, 0.3463], ["Si", 0.8333, 0.5, 0.3463], ["Si", 0.0, 0.8333, 0.3463], ["Si", 0.0, 0.3333, 0.3463], ["C", 1.0, 0.5, 0.3354], ["C", 0.1667, 0.8333, 0.3354], ["C", 0.0, 0.0, 0.3354], ["C", 0.1667, 0.3333, 0.3354], ["C", 0.3333, 0.6667, 0.3354], ["C", 0.3333, 0.1667, 0.3354], ["C", 0.5, 0.5, 0.3354], ["C", 0.6667, 0.8333, 0.3354], ["C", 0.5, 1.0, 0.3354], ["C", 0.6667, 0.3333, 0.3354], ["C", 0.8333, 0.6667, 0.3354], ["C", 0.8333, 0.1667, 0.3354], ["Si", 1.0, 0.5, 0.3023], ["Si", 0.1667, 0.8333, 0.3023], ["Si", 0.0, 0.0, 0.3023], ["Si", 0.1667, 0.3333, 0.3023], ["Si", 0.3333, 0.6667, 0.3023], ["Si", 0.3333, 0.1667, 0.3023], ["Si", 0.5, 0.5, 0.3023], ["Si", 0.6667, 0.8333, 0.3023], ["Si", 0.5, 1.0, 0.3023], ["Si", 0.6667, 0.3333, 0.3023], ["Si", 0.8333, 0.6667, 0.3023], ["Si", 0.8333, 0.1667, 0.3023], ["C", 0.1667, 0.6667, 0.2913], ["C", 0.3333, 0.0, 0.2913], ["C", 0.1667, 0.1667, 0.2913], ["C", 0.3333, 0.5, 0.2913], ["C", 0.5, 0.8333, 0.2913], ["C", 0.5, 0.3333, 0.2913], ["C", 0.6667, 0.6667, 0.2913], ["C", 0.8333, 0.0, 0.2913], ["C", 0.6667, 0.1667, 0.2913], ["C", 0.8333, 0.5, 0.2913], ["C", 0.0, 0.8333, 0.2913], ["C", 0.0, 0.3333, 0.2913], ["H", 0.1667, 0.6667, 0.2727], ["H", 0.3333, 0.0, 0.2727], ["H", 0.1667, 0.1667, 0.2727], ["H", 0.3333, 0.5, 0.2727], ["H", 0.5, 0.8333, 0.2727], ["H", 0.5, 0.3333, 0.2727], ["H", 0.6667, 0.6667, 0.2727], ["H", 0.8333, 0.0, 0.2727], ["H", 0.6667, 0.1667, 0.2727], ["H", 0.8333, 0.5, 0.2727], ["H", 0.0, 0.8333, 0.2727], ["H", 0.0, 0.3333, 0.2727], ["Si", 0.9975, 0.4976, 0.999], ["Si", 0.167, 0.8328, 0.9982], ["Si", 0.0019, 0.0002, 0.0006], ["Si", 0.1672, 0.3335, 0.9998], ["Si", 0.337, 0.6669, 0.9995], ["Si", 0.332, 0.1656, 0.0004], ["Si", 0.5005, 0.5005, 0.0003], ["Si", 0.6669, 0.8325, 0.001], ["Si", 0.4977, 0.9975, 0.0002], ["Si", 0.6634, 0.3326, 0.9998], ["Si", 0.8345, 0.6656, 0.0021], ["Si", 0.8303, 0.1664, 0.9986], ["C", 0.1673, 0.6657, 0.0095], ["C", 0.3316, 0.9982, 0.0108], ["C", 0.1659, 0.1667, 0.0111], ["C", 0.3336, 0.5, 0.0108], ["C", 0.5007, 0.8322, 0.0111], ["C", 0.499, 0.3335, 0.011], ["C", 0.667, 0.6663, 0.0116], ["C", 0.8338, 0.0008, 0.0104], ["C", 0.6654, 0.1664, 0.0105], ["C", 0.8324, 0.4976, 0.011], ["C", 0.0021, 0.8339, 0.011], ["C", 0.9984, 0.3319, 0.0102], ["Si", 0.1669, 0.6665, 0.0432], ["Si", 0.3326, 0.9993, 0.0436], ["Si", 0.1663, 0.1666, 0.0439], ["Si", 0.3331, 0.4999, 0.0438], ["Si", 0.4999, 0.8328, 0.044], ["Si", 0.4998, 0.3333, 0.0439], ["Si", 0.6663, 0.6664, 0.0443], ["Si", 0.8335, 0.0005, 0.0437], ["Si", 0.6666, 0.1669, 0.0436], ["Si", 0.8331, 0.4989, 0.0439], ["Si", 0.0013, 0.8339, 0.0439], ["Si", 0.9994, 0.333, 0.0434], ["C", 0.1667, 0.5, 0.0548], ["C", 0.3333, 0.8333, 0.0548], ["C", 0.1667, 1.0, 0.0548], ["C", 0.3333, 0.3333, 0.0548], ["C", 0.5, 0.6667, 0.0548], ["C", 0.5, 0.1667, 0.0548], ["C", 0.6667, 0.5, 0.0548], ["C", 0.8333, 0.8333, 0.0548], ["C", 0.6667, 1.0, 0.0548], ["C", 0.8333, 0.3333, 0.0548], ["C", 0.0, 0.6667, 0.0548], ["C", 0.0, 0.1667, 0.0548], ["Si", 0.1667, 0.5, 0.0878], ["Si", 0.3333, 0.8333, 0.0878], ["Si", 0.1667, 1.0, 0.0878], ["Si", 0.3333, 0.3333, 0.0878], ["Si", 0.5, 0.6667, 0.0878], ["Si", 0.5, 0.1667, 0.0878], ["Si", 0.6667, 0.5, 0.0878], ["Si", 0.8333, 0.8333, 0.0878], ["Si", 0.6667, 1.0, 0.0878], ["Si", 0.8333, 0.3333, 0.0878], ["Si", 0.0, 0.6667, 0.0878], ["Si", 0.0, 0.1667, 0.0878], ["C", 0.1667, 0.6667, 0.0988], ["C", 0.3333, 0.0, 0.0988], ["C", 0.1667, 0.1667, 0.0988], ["C", 0.3333, 0.5, 0.0988], ["C", 0.5, 0.8333, 0.0988], ["C", 0.5, 0.3333, 0.0988], ["C", 0.6667, 0.6667, 0.0988], ["C", 0.8333, 0.0, 0.0988], ["C", 0.6667, 0.1667, 0.0988], ["C", 0.8333, 0.5, 0.0988], ["C", 0.0, 0.8333, 0.0988], ["C", 0.0, 0.3333, 0.0988], ["Si", 0.1667, 0.6667, 0.1318], ["Si", 0.3333, 0.0, 0.1318], ["Si", 0.1667, 0.1667, 0.1318], ["Si", 0.3333, 0.5, 0.1318], ["Si", 0.5, 0.8333, 0.1318], ["Si", 0.5, 0.3333, 0.1318], ["Si", 0.6667, 0.6667, 0.1318], ["Si", 0.8333, 0.0, 0.1318], ["Si", 0.6667, 0.1667, 0.1318], ["Si", 0.8333, 0.5, 0.1318], ["Si", 0.0, 0.8333, 0.1318], ["Si", 0.0, 0.3333, 0.1318], ["C", 1.0, 0.5, 0.1426], ["C", 0.1667, 0.8333, 0.1426], ["C", 0.0, 0.0, 0.1426], ["C", 0.1667, 0.3333, 0.1426], ["C", 0.3333, 0.6667, 0.1426], ["C", 0.3333, 0.1667, 0.1426], ["C", 0.5, 0.5, 0.1426], ["C", 0.6667, 0.8333, 0.1426], ["C", 0.5, 1.0, 0.1426], ["C", 0.6667, 0.3333, 0.1426], ["C", 0.8333, 0.6667, 0.1426], ["C", 0.8333, 0.1667, 0.1426], ["Si", 1.0, 0.5, 0.1757], ["Si", 0.1667, 0.8333, 0.1757], ["Si", 0.0, 0.0, 0.1757], ["Si", 0.1667, 0.3333, 0.1757], ["Si", 0.3333, 0.6667, 0.1757], ["Si", 0.3333, 0.1667, 0.1757], ["Si", 0.5, 0.5, 0.1757], ["Si", 0.6667, 0.8333, 0.1757], ["Si", 0.5, 1.0, 0.1757], ["Si", 0.6667, 0.3333, 0.1757], ["Si", 0.8333, 0.6667, 0.1757], ["Si", 0.8333, 0.1667, 0.1757], ["C", 0.1667, 0.6667, 0.1867], ["C", 0.3333, 0.0, 0.1867], ["C", 0.1667, 0.1667, 0.1867], ["C", 0.3333, 0.5, 0.1867], ["C", 0.5, 0.8333, 0.1867], ["C", 0.5, 0.3333, 0.1867], ["C", 0.6667, 0.6667, 0.1867], ["C", 0.8333, 0.0, 0.1867], ["C", 0.6667, 0.1667, 0.1867], ["C", 0.8333, 0.5, 0.1867], ["C", 0.0, 0.8333, 0.1867], ["C", 0.0, 0.3333, 0.1867], ["H", 0.1667, 0.6667, 0.2053], ["H", 0.3333, 0.0, 0.2053], ["H", 0.1667, 0.1667, 0.2053], ["H", 0.3333, 0.5, 0.2053], ["H", 0.5, 0.8333, 0.2053], ["H", 0.5, 0.3333, 0.2053], ["H", 0.6667, 0.6667, 0.2053], ["H", 0.8333, 0.0, 0.2053], ["H", 0.6667, 0.1667, 0.2053], ["H", 0.8333, 0.5, 0.2053], ["H", 0.0, 0.8333, 0.2053], ["H", 0.0, 0.3333, 0.2053], ["Ca", 0.8248, 0.5101, 0.9482], ["O", 0.6238, 0.4802, 0.8196], ["O", 0.992, 0.9766, 0.5589], ["O", 0.6251, 0.7016, 0.7258], ["O", 0.3534, 0.6696, 0.9702], ["O", 0.9232, 0.1088, 0.6086], ["Ca", 0.1118, 0.8667, 0.5765], ["Ca", 0.7222, 0.6111, 0.7483], ["O", 0.1682, 0.336, 0.9712], ["Ca", 0.8034, 0.4245, 0.8028], ["Ca", 0.5181, 0.3752, 0.5308], ["O", 0.5551, 0.4203, 0.6003], ["Ca", 0.5124, 0.1836, 0.896], ["Ca", 0.7506, 0.2, 0.585], ["O", 0.4634, 0.3524, 0.8738], ["O", 0.5412, 0.7118, 0.6092], ["O", 0.2075, 0.4384, 0.6024], ["Ca", 0.163, 0.4389, 0.7784], ["Ca", 0.3245, 0.9822, 0.6233], ["O", 0.8232, 0.1621, 0.9698], ["Ca", 0.1109, 0.3446, 0.8306], ["O", 0.3269, 0.6368, 0.5551], ["Ca", 0.1663, 0.5082, 0.9502], ["Ca", 0.0043, 0.1706, 0.9501], ["Ca", 0.4404, 0.8808, 0.5777], ["Ca", 0.6328, 0.1501, 0.9492], ["O", 0.7183, 0.6888, 0.9311], ["Ca", 0.777, 0.73, 0.6972], ["O", 0.4072, 0.0698, 0.9282], ["Sc", 0.8331, 0.8178, 0.956], ["O", 0.0092, 0.0213, 0.5079], ["Ca", 0.0122, 0.6511, 0.62], ["O", 0.1824, 0.9316, 0.7808], ["O", 0.3271, 0.1685, 0.9723], ["O", 0.0267, 0.4574, 0.8064], ["Ca", 0.8885, 0.088, 0.5354], ["O", 0.0726, 0.2108, 0.8613], ["Ca", 0.0702, 0.7506, 0.7531], ["O", 0.4679, 0.9628, 0.5066], ["O", 0.5184, 0.0935, 0.5993], ["Sc", 0.3749, 0.6576, 0.904], ["O", 0.2521, 0.6657, 0.7689], ["O", 0.644, 0.3064, 0.5593], ["O", 0.4943, 0.9865, 0.9722], ["O", 0.0416, 0.5013, 0.5064], ["Sc", 0.4382, 0.4078, 0.7965], ["O", 0.8838, 0.6345, 0.7804], ["Ca", 0.0147, 0.969, 0.6245], ["Ca", 0.53, 0.7134, 0.5307], ["Ca", 0.6074, 0.5274, 0.9031], ["O", 0.0066, 0.1102, 0.8099], ["Ca", 0.2012, 0.0531, 0.532], ["O", 0.2231, 0.0772, 0.6016], ["Ca", 0.2023, 0.4454, 0.5265], ["O", 0.9868, 0.6472, 0.5559], ["Ca", 0.6672, 0.6136, 0.6268], ["O", 0.479, 0.511, 0.5071], ["O", 0.3392, 0.486, 0.816], ["O", 0.5775, 0.9197, 0.777], ["O", 0.9885, 0.4938, 0.9703], ["O", 0.8007, 0.6566, 0.6628], ["O", 0.5387, 0.0886, 0.8636], ["O", 0.1169, 0.1324, 0.9212], ["O", 0.3363, 0.6588, 0.5061], ["Ca", 0.0057, 0.34, 0.6242], ["O", 0.4014, 0.5012, 0.9211], ["O", 0.904, 0.4327, 0.6005], ["Ca", 0.4952, 0.7427, 0.7506], ["O", 0.0004, 0.9957, 0.971], ["O", 0.1473, 0.8538, 0.5069], ["O", 0.3433, 0.2921, 0.5601], ["O", 0.2331, 0.7664, 0.6023], ["Ca", 0.4374, 0.0203, 0.7922], ["Ca", 0.864, 0.4644, 0.5283], ["Ca", 0.4844, 0.5252, 0.849], ["O", 0.5074, 0.8028, 0.9258], ["Ca", 0.1454, 0.7126, 0.8015], ["O", 0.5603, 0.6048, 0.7783], ["O", 0.166, 0.8347, 0.9696], ["O", 0.877, 0.7508, 0.605], ["Ca", 0.3117, 0.6367, 0.6237], ["O", 0.6633, 0.6582, 0.5573], ["Sc", 0.4539, 0.2272, 0.5833], ["Ca", 0.496, 0.8816, 0.8514], ["O", 0.6724, 0.8229, 0.9716], ["O", 0.3484, 0.1961, 0.5066], ["Sc", 0.5199, 0.6669, 0.9491], ["Ca", 0.7631, 0.8668, 0.5834], ["Sc", 0.1768, 0.1075, 0.7923], ["O", 0.1245, 0.8686, 0.6461], ["Ca", 0.4667, 0.3308, 0.9484], ["O", 0.9163, 0.7007, 0.7241], ["Ca", 0.436, 0.5263, 0.5809], ["Ca", 0.7694, 0.5356, 0.5783], ["Ca", 0.6025, 0.1193, 0.5316], ["O", 0.0267, 0.3135, 0.5533], ["O", 0.2595, 0.2946, 0.7751], ["O", 0.3233, 0.9645, 0.5548], ["Ca", 0.1195, 0.206, 0.5809], ["O", 0.0942, 0.5542, 0.6472], ["O", 0.7052, 0.8461, 0.5074], ["O", 0.6561, 0.1924, 0.8076], ["Ca", 0.7505, 0.7021, 0.8035], ["O", 0.5063, 0.5112, 0.9716], ["O", 0.6571, 0.3353, 0.9709], ["Ca", 0.3434, 0.8452, 0.945], ["O", 0.6583, 0.321, 0.5073], ["O", 0.6752, 0.9963, 0.5599], ["O", 0.8217, 0.6256, 0.5065], ["Ca", 0.8711, 0.7894, 0.5316], ["O", 0.3576, 0.8391, 0.8188], ["O", 0.6918, 0.8576, 0.8255], ["O", 0.2005, 0.6358, 0.918], ["O", 0.443, 0.6704, 0.8704], ["O", 0.6551, 0.372, 0.9204], ["O", 0.8201, 0.1789, 0.5074], ["Ca", 0.1026, 0.5245, 0.5747], ["Ca", 0.255, 0.7749, 0.5289], ["Ca", 0.4647, 0.7312, 0.8023], ["O", 0.3642, 0.1949, 0.8089], ["Ca", 0.2233, 0.271, 0.8921], ["O", 0.8383, 0.6693, 0.9734], ["Ca", 0.7576, 0.0564, 0.8003], ["Ca", 0.9237, 0.0099, 0.8454], ["Ca", 0.1963, 0.0185, 0.9457], ["Ca", 0.0236, 0.6854, 0.6695], ["Ca", 0.5255, 0.2353, 0.8388]]}, "definitions": "The barrier for holes is the channel's valence edge less the insulator's, and that for electrons is the insulator's conduction edge less the channel's. By our own rule, the glass's valence edge passes over one filled level for every 20 anions, which in oxides usually puts it 0.2 to 0.7 eV under the highest, and with nitrogen can put it further. Its conduction edge passes over up to as many empty levels that are spread over fewer than ten atoms.", "notes_on_the_results": {"why_null": "Most of this design's stacks have no gap, so charge can cross their interfaces and pin the line-up. The mean barriers are left null, as are those of each stack with no gap."}, "run_times": ["r²SCAN and HSE06 on the channel's crystal (8 atoms): 8 s on 16 vCPUs (Intel Xeon).", "melt, quench and vibrations of the glass with PET-MAD, 6 runs (115 atoms): 2,684 to 2,909 s each on 4 vCPUs (AMD EPYC).", "r²SCAN relaxation of the glass in the DFT code, 6 runs (115 atoms): 146 to 559 s each on 16 vCPUs (AMD EPYC, Intel Xeon).", "levels of the glass in the DFT code, once with HSE06 and twice with dielectric-dependent PBE0, 6 runs (115 atoms): 338 to 557 s each on 16 vCPUs (AMD EPYC, Intel Xeon).", "melt and quench of the insulator on the channel with PET-MAD, 10 runs (295 atoms): 693 to 1,524 s each on 16 vCPUs (AMD EPYC, Intel Xeon).", "r²SCAN relaxation of the stack in the DFT code, 10 runs (391 atoms): 559 to 1,238 s each on 16 vCPUs (AMD EPYC, Intel Xeon)."]}